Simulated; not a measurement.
{"formula": "RbMgF3", "space_group": "P6_3/mmc", "property": "point defect", "of": {"defect": "Li on Mg's site", "site": ["Mg", "4f", "1/3", "2/3", 0.6528]}, "method": {"name": "r²SCAN supercell at one k-point, searched from several starting structures in PBEsol, corrected for its size, and set against HSE06's band edges", "program": "VASP 6.6.1, with our DFT code for the band edges and the permittivity, and pydefect 0.10.1 for the correction", "known_error": "Twenty-four acceptors' levels were 0.26 eV from measured ones on average, and mostly too deep, and localised holes were up to 0.8 eV too deep; formation energies were 0.5 eV off for Schottky and Frenkel pairs, nearly all in halides, and a like calculation of neutral oxygen vacancies was 0.8 eV off."}, "notes": ["The remaining notes are on the crystal's structure and ground state.", "The gap of a halide in r²SCAN is typically 25 to 35% too narrow, by our tests."], "caution": "Some of these results are doubtful; see the notes after them.", "values": {"host_band_gap_eV": 9.3, "stable_charges": [0, -1], "further_charges_may_be_stable": true, "transition_levels": [{"charges": "0/-1", "above_valence_band_eV": 3.13, "below_conduction_band_eV": 6.17, "kind": "hole localised at the defect"}], "formation_energy_with_fermi_level_at_valence_band_top_eV": {"0": -0.01, "-1": 3.12}, "formation_energy_with_fermi_level_in_mid_gap_eV": -1.53, "growth_for_these_energies": {"favours_the_defect": "most", "chemical_potentials_from_elements_at_0_K_eV": {"Li": -5.25, "Mg": -9.57}, "in_equilibrium_with": ["F₂ gas at 1000 K and 1 bar", "solid Rb₄Mg₃F₁₀ from Alexandria", "solid LiF from the Materials Project"]}, "unpaired_electrons": {"0": 1, "-1": 0}, "capture_of_a_carrier": {"charge_before": 0, "captures": "electron", "zero_phonon_line_eV": 6.17, "relaxation_energy_eV": 2.47, "mean_phonon_energy_meV": 57, "huang_rhys_factor": 43.5, "classical_barrier_to_nonradiative_capture_eV": 1.39, "emission_peak_if_radiative_eV": 3.7, "emission_width_at_300_K_eV": 0.98}}, "structure": {"cell": {"a": 5.827, "c": 14.191}, "sites": [["Rb", "2b", 0, 0, 0.25], ["Rb", "4f", "1/3", "2/3", 0.0977], ["Mg", "2a", 0, 0, 0], ["Mg", "4f", "1/3", "2/3", 0.6528], ["F", "6h", 0.5202, 0.0404, 0.25], ["F", "12k", 0.1659, 0.3318, 0.5797]], "relaxed_in": "r²SCAN", "starting_structure": "a calculated one from the Materials Project"}, "ground_state": {"method": "r²SCAN", "program": "our DFT code", "energy_above_hull_meV_per_atom": 0, "magnetic_order": "none"}, "notes_on_the_results": {"notes": ["Charges from +1 to −1 were calculated, in a supercell of 90 atoms whose images lie 10.1 Å apart. There, at one mean-value k-point, away from Γ, VASP relaxed ten defect structures with PBEsol, and then, with r²SCAN, the best at each charge that the defect held. A relaxation stops, often at its first step in the second functional, once it is predicted to gain under 4 meV more in the first or 8 meV in the second, and that gain is counted. One that runs out of steps may have up to 50 meV left. The size correction (after Kumagai and Oba) uses a static permittivity of 5.6 to 6.0 by axis. Of two sites it is on the one that is lowest at a charge of −1, by 0.12 eV in PBEsol. Its other charges were started only there, and on another site its levels may differ.", "Aligned by the mean electrostatic potential, HSE06's valence-band top lies 1.10 eV below r²SCAN's, and its conduction-band bottom 0.19 eV above r²SCAN's, whose gap is 8.00 eV with the supercell's settings. Unless it is said below, a deep level stays put while those edges move, so its depth changes by that edge's shift.", "At the level (0/−1) the hole is localised on a pair of F that were 2.64 Å apart. Its energy is taken from the orbital that it empties, in the distorted cell with that orbital filled, since r²SCAN would spread it out, and moves with the valence-band top from r²SCAN to HSE06. It isn't known whether the defect can turn positive, since no starting structure put a second hole into the first one's distortion.", "At a charge of −1, it has 6 F at 2.05 to 2.14 Å, where Mg had 6 F at 1.98 to 2.02 Å. At a charge of 0 the defect has the localised hole. It is shared by two F, which close from 2.64 to 2.00 Å and hold 49% and 48% of its orbital.", "At a charge of 0 the defect can capture an electron from the conduction-band bottom, which frees 6.17 eV. The atoms then move, by 4.1 amu^½ Å in mass-weighted distance, and give 2.47 eV to phonons, so the emission peaks at 3.70 eV. Of that relaxation, 0.48 eV is the correction for the cell's size, mostly for the ions' polarisation beyond it. The motion and its forces are only those within the cell. By the forces that set off that motion, the phonons' mean energy is 57 meV, and so the Huang–Rhys factor is 43. That makes the band 0.88 eV wide at half its height in the cold, and 0.98 eV at 300 K. The two states' parabolas cross 1.4 eV up, which is the classical barrier to capture without light. Any error in HSE06's gap passes into these energies. Stiff modes rule the phonons' mean energy, so the Huang–Rhys factor is a lower bound. In our tests in GaN, this method's emission peaks were 0.15 to 0.9 eV too low.", "By this method a hole also traps itself in the perfect crystal, by 1.78 eV, so no more than the rest of its depth binds it to the defect.", "F₂ is taken as no richer than at 1000 K and 1 bar, and all else is at 0 K. With the Fermi level less than 6.18 eV below the conduction-band bottom its energy is below zero, so it would form until it had pushed the Fermi level back. When neutral it costs about nothing, so it mixes freely with the host.", "Only the nearest neighbours are listed, so longer bonds may be left out. HSE06 often makes so wide a gap too narrow, by a few tenths of an eV or, in the widest, by over 2 eV, so levels may lie further from one edge or both than is given, and one just inside the true gap may be missed. The edges' error also passes into the formation energies of charged states, and of those with a shallow or localised carrier.", "Another form of this crystal is 4 meV per atom lower, so this one may be unstable to a distortion that this supercell can't hold."]}, "run_times": {"this_property": ["Our DFT code, r²SCAN single point (30 atoms, 32 k-points): 17 s on 4 vCPUs (AMD EPYC).", "Our DFT code, HSE06 single point (30 atoms, 32 k-points): 97 s on 16 vCPUs (AMD EPYC).", "Our DFT code, r²SCAN single point with band energies (30 atoms, 50 k-points, bands at 4 k-points): 20 s on 4 vCPUs (AMD EPYC).", "Our DFT code, r²SCAN DFPT Γ-point phonons, permittivity and Born charges with their ground state (30 atoms, 32 k-points, further k-points of its own for the field's response): 47 s on 16 vCPUs (AMD EPYC).", "pydefect, finite-size charge corrections, 16 runs: 2 to 4 s each on 4 vCPUs (AMD EPYC), summing to 43 s.", "Its runs, timed or not, include those on the perfect crystal, and any on an element, but not those behind its hull of competing phases."]}}